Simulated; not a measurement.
{"formula": "Zn4Si2O7(OH)2·H2O", "space_group": "Imm2", "property": "the thermal expansion, the Grüneisen parameter, and the volume and bulk modulus when warm", "method": {"name": "quasi-harmonic phonons, starting from the crystal as relaxed in r²SCAN", "program": "The DFT code; the learned potential PET-OMAD; the learned potential PET-MAD; the learned potential PET-OMat", "settings": {"functional": "r2SCAN", "axes": false}, "run_in": "r²SCAN", "in_general": "Phonons at a few wavevectors are calculated with the crystal pulled and pushed, after relaxing it in the chosen functional. Grüneisen's relation gives the expansion, at the volume of 0 K. Further anharmonicity and magnetic disorder are left out. For 50 simple crystals at 300 K, PBEsol and r²SCAN were typically 5–10% off measurement, and one time in ten a quarter off (Adachi, 2009; Corruccini and Gniewek, 1961; others). The DFT code gives the forces and stresses. Our own scripts take the compliance and the phonons by finite differences, and sum over the modes. Learned potentials, on structures that they relaxed, usually guide the choice of wavevectors and swelling."}, "structure": {"cell": {"a": 8.423, "b": 10.719, "c": 5.089}, "sites": [["Zn", "8e", 0.2029, 0.1623, 0], ["H", "4c", 0.3777, 0, 0.1736], ["H", "4c", 0.411, 0, 0.6482], ["Si", "4d", 0, 0.1465, 0.507], ["O", "2a", 0, 0, 0.5937], ["O", "2b", 0, 0.5, 0.027], ["O", "4c", 0.3041, 0, 0.0277], ["O", "4d", 0, 0.165, 0.1911], ["O", "8e", 0.1599, 0.2061, 0.6343]], "relaxed_in": "r²SCAN", "starting_structure": "a measured one from the Crystallography Open Database"}, "values": {"mean_linear_thermal_expansion_at_300_K_by_r²SCAN_in_10⁻⁶/K": null, "mean_linear_thermal_expansion_from_300_to_1000_K_by_r²SCAN_in_10⁻⁶/K": null, "mean_Grüneisen_parameter_at_300_K_by_r²SCAN": null, "thermal_pressure_coefficient_at_300_K_by_r²SCAN_in_MPa/K": null, "Reuss_bulk_modulus_at_300_K_by_r²SCAN_in_GPa": null, "heat_capacity_at_constant_pressure_at_300_K_by_r²SCAN_in_J/(K·mol_of_atoms)": null, "volume_at_300_K_with_vibrations_by_r²SCAN_in_Å³_per_atom": null, "mean_linear_thermal_expansion_at_300_K_in_the_full_quasi-harmonic_approximation_by_r²SCAN_in_10⁻⁶/K": null, "share_of_the_positive_part_of_the_expansion_at_300_K_that_modes_with_a_negative_Grüneisen_parameter_cancel_by_r²SCAN_in_%": null}, "notes_on_the_results": {"notes": ["Thermal expansion, quasi-harmonic to first order, in the DFT code with r²SCAN. The expansion isn't settled, since at the volume that the crystal has at rest there is an imaginary mode of 79i cm⁻¹ at q = (1/2, 0, 1/2), which has 68% of its kinetic energy on O. The energy's curvature along it is −0.071 eV/Å², which here the atoms' finite shifts or the k-points could feign, so whether the crystal is unstable isn't known. Here q is in the reciprocal axes of the conventional cell."]}, "run_times": {"this_calculation": ["The learned potential PET-OMAD, relaxation, and quasi-harmonic phonons in supercells (20-atom unit cell): 2.8 min on 4 vCPUs (AMD EPYC).", "The learned potential PET-MAD, relaxation, and quasi-harmonic phonons in supercells (20-atom unit cell): 4.3 min on 4 vCPUs (AMD EPYC).", "The learned potential PET-OMat, relaxation, and quasi-harmonic phonons in supercells (20-atom unit cell): 2.8 min on 4 vCPUs (AMD EPYC).", "The learned potential PET-MAD, search for soft phonons and shears in small supercells, with nothing relaxed (20-atom unit cell, 5 irreducible q-points): 1.8 min on 4 vCPUs (AMD EPYC).", "The learned potential PET-OMat, search for soft phonons and shears in small supercells, with nothing relaxed (20-atom unit cell, 5 irreducible q-points): 95 s on 4 vCPUs (AMD EPYC).", "r²SCAN single point, 110 runs: from 11 s (40 atoms, 30 k-points) to 63 s (40 atoms, 36 k-points, 525 eV cutoff) on 16 vCPUs, summing to 46 min.", "r²SCAN single point, 46 runs: from 19 s to 52 s (both of those: 20 atoms, 96 k-points) on 4 vCPUs, summing to 29 min.", "Together these used 15 vCPU-hours."]}}